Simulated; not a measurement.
{"material": "amorphous SiO₂/largely crystalline HfO₂ with an oxide layer of 75% Y and 25% Lu", "family": "dipole layers between amorphous silica and largely crystalline hafnia", "design": {"dopant": "Y", "codopant": "Lu", "share": 25}, "added_cations_1e14_per_cm2": {"Lu": 1.81, "Y": 5.44}, "method": "Learned potentials made this structure. NEP89 quenched the two films, and PET-MAD relaxed them, and then, with every mass set to 25 u, melted the middle of the stack at 5000 K, held it at 3200 K for 4.5 ps, cooled it to 1400 K in 9 ps and then to 100 K, and relaxed it. r²SCAN at 500 eV (PAW, Γ point, dipole correction) then relaxed it for up to 12 steps, towards 0.12 eV/Å. Atoms tagged 0 stayed where the potentials put them, and those tagged 2 moved as one body. The undoped stacks' and crystalline oxides' values were calculated beforehand in the DFT code, with the same PAW files. A threshold shift is the vacuum step of a blank, which is the same stack with a layer of HfO₂, less this stack's.", "check_against_measurements": "This method missed its check: for six elements, differences between mean shifts were 0.32 V off, where 0.25 was allowed and predicting no change gives 0.44. That supports a large change's direction, and not its size. The other quantities are unchecked. No measured shift was compared for Lu. Measured with Y alone, in other stacks: −0.14 V for 0.1 nm of its oxide, and −0.22 V for 0.7 nm (Zheng et al., IEEE Transactions on Electron Devices, 2022).", "limits": "There is no silicon channel, gate metal or fixed charge, and the layer was put at the interface by hand. The potentials have no explicit long-range electrostatics. PET-MAD's energies favour large dipoles more than r²SCAN's do, so it probably exaggerates differences between layers. The slab's free faces can set its gap. The melt's height is fixed by an assumed volume for each oxide, which the added thickness mostly repeats.", "note": "This is one small glass. Its step scatters from glass to glass by 0.6 to 1.2 V, depending on the layer, so only the mean of many is a prediction. A state's shares are as the DFT code divides it among the atoms, and another division would give other shares.", "zero_of_the_shifts": "The blank only adds HfO₂ to HfO₂, which should shift nothing, yet its vacuum step lies 0.26 ± 0.05 V from that of the stack with no layer, for an unknown cause. So the zero of these shifts is unsure by about that much, and those from the blank were mostly more negative than the measured ones.", "threshold_shift_of_all_cells_V": {"mean": -0.288, "standard_error": 0.077, "cells": 128, "mean_from_the_stack_with_no_layer": -0.024}, "r2SCAN": {"vacuum_step_hafnia_less_silica_eV": -1.185, "slab_gap_eV": 4.244, "highest_filled_state_shares": {"Si": 0.0, "O": 0.95, "Hf": 0.04, "Y": 0.01, "Lu": 0.0}, "lowest_empty_state_shares": {"Si": 0.0, "O": 0.42, "Hf": 0.55, "Y": 0.03, "Lu": 0.0}, "threshold_shift_V": 0.564, "largest_force_left_eV_per_angstrom": 0.709, "dopants": {"Lu": {"effective_coordination_number": 5.39, "oxygen_bond_angstrom": 2.197, "share_of_its_oxygens_on_Si": 0.5, "share_of_its_oxygens_on_Hf": 0.83}, "Y": {"effective_coordination_number": 5.0, "oxygen_bond_angstrom": 2.244, "share_of_its_oxygens_on_Si": 0.63, "share_of_its_oxygens_on_Hf": 0.56}}, "Si_O_Si_bridges": 37, "oxygens_on_one_Si": 22, "O_O_bonds": 0}, "structure_from_the_learned_potentials": {"cell_angstrom": [10.5, 10.5, 30.0], "elements": "Si O O Si Si O O O O Si O O O Si O Si O Si O O O O Si O Si Si Si Si O O Si O O O Si Si Si Si O O O O Si O O O Si O O O O O O O O Si O O O O O O O O O Si O Si O Si O Si O O O Hf O O Hf O Hf Hf Hf O O Hf Hf O Hf O O O Hf O Hf O O O O O Hf Hf O O Hf O Hf O O O O O O Hf Hf O O Hf O O O O O Hf O Hf O O O Hf O Hf O O O Hf Hf O O Hf O O O O Y O O O Lu Lu Y Y Y O O O O O Y O O Y O O", "tags": "01111010111010101101110001110011001101001000010100111111110111100010000121221121212121122221121111212221221111211112212212112222221221121211212111111111111111111111", "positions_angstrom": [[6.169, 8.598, 8.828], [1.013, 8.888, 10.277], [9.283, 2.839, 10.361], [10.117, 9.537, 10.882], [8.61, 3.249, 11.809], [3.147, 6.063, 7.069], [5.123, 4.337, 10.402], [7.966, 6.501, 6.326], [5.308, 8.227, 10.144], [4.92, 9.453, 14.205], [5.556, 6.366, 12.028], [3.481, 0.656, 8.489], [7.354, 4.262, 11.624], [1.668, 5.991, 7.759], [3.729, 0.008, 14.373], [1.436, 3.488, 6.46], [0.418, 0.154, 15.613], [3.86, 3.89, 13.66], [7.749, 8.847, 9.02], [3.588, 5.492, 13.762], [4.966, 1.548, 10.462], [0.835, 6.59, 11.704], [9.06, 3.06, 6.806], [9.16, 4.525, 7.45], [2.323, 1.757, 8.676], [10.218, 3.625, 14.08], [6.317, 5.309, 10.986], [1.656, 7.424, 10.634], [2.502, 4.258, 5.447], [5.231, 5.897, 5.669], [8.359, 7.506, 9.765], [9.705, 4.122, 12.621], [0.892, 1.212, 9.198], [1.892, 6.64, 9.239], [4.733, 7.758, 11.562], [4.59, 1.313, 17.496], [6.396, 6.218, 6.813], [0.448, 9.071, 15.971], [6.425, 4.864, 7.75], [9.197, 1.808, 7.839], [4.516, 8.07, 15.104], [5.918, 7.503, 7.669], [6.14, 3.351, 7.173], [2.119, 2.193, 7.124], [5.834, 2.175, 8.243], [2.932, 2.92, 9.672], [3.899, 4.96, 6.096], [3.132, 7.567, 11.43], [10.445, 3.09, 5.865], [4.702, 3.563, 6.424], [8.998, 3.7, 15.184], [3.073, 3.248, 14.951], [7.676, 8.358, 18.566], [0.776, 4.731, 14.562], [5.469, 3.844, 13.908], [4.194, 2.996, 10.708], [3.588, 3.14, 12.229], [9.408, 0.261, 10.038], [7.493, 2.953, 6.291], [10.361, 10.007, 12.379], [7.226, 6.366, 10.137], [9.12, 8.204, 10.983], [3.016, 1.027, 17.158], [9.209, 6.753, 8.657], [0.376, 6.528, 6.838], [5.028, 0.92, 8.907], [0.521, 8.167, 14.686], [9.854, 1.72, 9.321], [5.696, 10.062, 8.407], [9.309, 6.097, 7.208], [1.32, 4.409, 7.82], [8.998, 7.852, 17.718], [7.446, 10.056, 22.735], [8.523, 6.62, 16.817], [2.193, 2.321, 24.501], [5.697, 3.692, 23.026], [10.036, 5.878, 20.286], [8.547, 2.785, 18.082], [3.948, 6.276, 24.128], [2.151, 8.9, 20.747], [2.196, 3.691, 23.028], [9.96, 1.44, 17.455], [9.196, 8.942, 23.028], [5.703, 8.775, 20.861], [5.699, 5.13, 24.552], [7.512, 9.683, 20.198], [3.986, 7.47, 20.442], [7.445, 7.53, 22.544], [0.448, 6.277, 24.128], [0.444, 7.529, 22.544], [9.196, 7.572, 24.502], [2.154, 6.344, 20.258], [1.122, 4.656, 19.549], [5.698, 10.381, 24.551], [1.682, 4.377, 16.484], [4.951, 10.4, 18.212], [8.833, 3.786, 20.954], [5.745, 3.495, 20.857], [2.194, 7.571, 24.504], [5.663, 1.545, 16.337], [2.196, 8.941, 23.03], [7.448, 6.277, 24.128], [3.941, 7.529, 22.545], [6.316, 0.91, 20.557], [0.447, 1.028, 24.126], [0.446, 10.055, 22.738], [0.783, 1.557, 20.54], [4.767, 6.097, 16.875], [2.131, 6.322, 15.988], [8.13, 2.069, 12.847], [0.443, 2.279, 22.542], [2.805, 0.934, 20.136], [0.104, 4.886, 17.623], [8.53, 4.634, 17.128], [7.907, 2.276, 20.074], [9.196, 10.38, 24.552], [3.94, 2.279, 22.542], [4.613, 1.872, 20.556], [0.448, 4.806, 22.739], [2.197, 10.38, 24.552], [3.572, 8.221, 18.607], [5.694, 2.322, 24.497], [6.406, 9.854, 14.716], [3.408, 7.535, 16.702], [2.199, 5.129, 24.553], [3.947, 1.028, 24.126], [9.194, 2.322, 24.498], [3.947, 4.806, 22.738], [5.694, 7.572, 24.5], [9.197, 3.693, 23.026], [1.991, 3.398, 20.923], [7.447, 1.029, 24.125], [3.946, 10.055, 22.738], [9.167, 8.71, 20.917], [9.258, 1.03, 20.774], [5.696, 8.943, 23.027], [2.558, 10.056, 18.655], [7.442, 2.281, 22.541], [1.797, 8.957, 16.92], [0.465, 7.64, 20.414], [9.198, 5.131, 24.552], [7.319, 4.908, 18.756], [7.448, 4.808, 22.736], [9.393, 9.048, 16.642], [7.775, 5.773, 20.62], [4.733, 2.531, 18.593], [10.37, 7.782, 18.536], [6.725, 4.442, 16.149], [5.184, 4.719, 18.451], [2.187, 1.297, 15.073], [6.986, 2.62, 14.936], [9.423, 0.52, 13.883], [7.006, 10.183, 16.834], [0.645, 0.221, 18.758], [0.321, 2.734, 19.115], [0.386, 2.153, 13.875], [7.992, 0.435, 18.668], [8.45, 1.071, 15.927], [5.598, 5.876, 14.875], [2.71, 4.513, 18.204], [5.271, 6.096, 20.047], [1.565, 6.564, 13.68], [5.048, 8.844, 12.693], [0.825, 2.52, 16.503]]}, "structure_after_r2SCAN": {"cell_angstrom": [10.5, 10.5, 30.0], "elements": "Si O O Si Si O O O O Si O O O Si O Si O Si O O O O Si O Si Si Si Si O O Si O O O Si Si Si Si O O O O Si O O O Si O O O O O O O O Si O O O O O O O O O Si O Si O Si O Si O O O Hf O O Hf O Hf Hf Hf O O Hf Hf O Hf O O O Hf O Hf O O O O O Hf Hf O O Hf O Hf O O O O O O Hf Hf O O Hf O O O O O Hf O Hf O O O Hf O Hf O O O Hf Hf O O Hf O O O O Y O O O Lu Lu Y Y Y O O O O O Y O O Y O O", "tags": "01111010111010101101110001110011001101001000010100111111110111100010000121221121212121122221121111212221221111211112212212112222221221121211212111111111111111111111", "positions_angstrom": [[6.169, 8.598, 8.828], [1.031, 8.888, 10.185], [9.307, 2.864, 10.324], [10.155, 9.534, 10.832], [8.664, 3.31, 11.768], [3.147, 6.063, 7.069], [5.137, 4.343, 10.372], [7.966, 6.501, 6.326], [5.265, 8.2, 10.09], [4.826, 9.298, 14.141], [5.588, 6.38, 12.0], [3.481, 0.656, 8.489], [7.388, 4.287, 11.571], [1.668, 5.991, 7.759], [3.908, 0.097, 14.217], [1.436, 3.488, 6.46], [0.6, 0.238, 15.525], [4.047, 3.901, 13.633], [7.749, 8.847, 9.02], [3.758, 5.482, 13.736], [4.989, 1.541, 10.458], [0.88, 6.664, 11.746], [9.06, 3.06, 6.806], [9.16, 4.525, 7.45], [2.323, 1.757, 8.676], [10.404, 3.734, 13.933], [6.333, 5.315, 10.947], [1.671, 7.445, 10.626], [2.502, 4.258, 5.447], [5.231, 5.897, 5.669], [8.369, 7.516, 9.759], [9.768, 4.214, 12.518], [0.892, 1.212, 9.198], [1.892, 6.64, 9.239], [4.771, 7.776, 11.538], [4.747, 1.414, 17.413], [6.396, 6.218, 6.813], [0.634, 9.159, 15.894], [6.425, 4.864, 7.75], [9.197, 1.808, 7.839], [3.942, 7.959, 14.639], [5.918, 7.503, 7.669], [6.14, 3.351, 7.173], [2.119, 2.193, 7.124], [5.834, 2.175, 8.243], [2.947, 2.914, 9.678], [3.899, 4.96, 6.096], [3.158, 7.62, 11.46], [10.445, 3.09, 5.865], [4.702, 3.563, 6.424], [9.192, 3.764, 15.064], [3.3, 3.271, 14.943], [7.941, 8.361, 18.456], [0.994, 4.811, 14.385], [5.658, 3.876, 13.84], [4.226, 2.99, 10.696], [3.692, 3.126, 12.237], [9.401, 0.263, 10.027], [7.493, 2.953, 6.291], [10.491, 10.006, 12.301], [7.223, 6.392, 10.112], [9.146, 8.214, 10.966], [3.229, 1.054, 16.974], [9.209, 6.753, 8.657], [0.376, 6.528, 6.838], [5.028, 0.92, 8.907], [0.655, 8.264, 14.606], [9.854, 1.72, 9.321], [5.696, 10.062, 8.407], [9.309, 6.097, 7.208], [1.32, 4.409, 7.82], [9.234, 7.851, 17.584], [7.789, 9.986, 22.566], [8.779, 6.674, 16.604], [2.535, 2.25, 24.331], [6.039, 3.621, 22.856], [10.374, 5.856, 20.188], [8.734, 2.808, 17.914], [4.291, 6.205, 23.959], [2.468, 8.888, 20.566], [2.539, 3.62, 22.858], [10.19, 1.475, 17.374], [9.538, 8.872, 22.859], [6.051, 8.706, 20.709], [6.041, 5.06, 24.382], [7.852, 9.704, 20.101], [4.325, 7.471, 20.235], [7.787, 7.46, 22.374], [0.791, 6.207, 23.959], [0.786, 7.459, 22.374], [9.538, 7.501, 24.332], [2.466, 6.37, 20.012], [1.44, 4.649, 19.394], [6.04, 10.31, 24.382], [1.859, 4.392, 16.331], [4.936, 10.736, 18.551], [9.178, 3.731, 20.792], [6.166, 3.363, 20.674], [2.536, 7.5, 24.334], [5.877, 1.385, 16.279], [2.538, 8.871, 22.86], [7.79, 6.206, 23.958], [4.283, 7.459, 22.375], [6.585, 0.84, 20.512], [0.789, 0.957, 23.956], [0.789, 9.984, 22.568], [0.992, 1.559, 20.38], [4.972, 6.268, 16.597], [2.116, 6.37, 16.006], [8.234, 2.132, 12.82], [0.785, 2.208, 22.372], [2.976, 0.957, 20.112], [0.304, 4.884, 17.522], [8.811, 4.689, 17.009], [8.09, 2.28, 19.988], [9.539, 10.31, 24.382], [4.282, 2.208, 22.373], [4.888, 1.791, 20.309], [0.79, 4.736, 22.569], [2.539, 10.309, 24.383], [3.922, 8.313, 18.41], [6.036, 2.251, 24.328], [6.174, 9.172, 15.072], [3.462, 7.551, 16.559], [2.542, 5.058, 24.384], [4.289, 0.957, 23.957], [9.536, 2.251, 24.328], [4.289, 4.735, 22.569], [6.036, 7.501, 24.33], [9.539, 3.622, 22.856], [2.271, 3.409, 20.756], [7.79, 0.958, 23.955], [4.288, 9.984, 22.569], [9.5, 8.653, 20.765], [9.466, 0.96, 20.62], [6.038, 8.872, 22.858], [2.829, 10.085, 18.607], [7.784, 2.211, 22.372], [1.978, 9.046, 16.844], [0.779, 7.621, 20.24], [9.54, 5.06, 24.382], [7.664, 5.054, 18.618], [7.79, 4.737, 22.566], [9.603, 9.135, 16.595], [8.166, 5.777, 20.509], [4.958, 2.714, 18.392], [10.614, 7.717, 18.376], [6.86, 4.502, 16.132], [5.554, 4.829, 18.094], [2.364, 1.352, 14.944], [7.168, 2.682, 14.94], [9.665, 0.658, 13.771], [7.288, 10.115, 16.723], [0.872, 0.246, 18.645], [0.554, 2.74, 18.948], [0.598, 2.272, 13.705], [8.156, 0.464, 18.544], [8.565, 1.025, 15.714], [5.783, 5.987, 14.672], [2.952, 4.519, 17.984], [5.482, 6.035, 19.814], [1.846, 6.74, 13.643], [5.233, 8.893, 12.599], [0.979, 2.558, 16.347]]}, "run_times": ["melt and quench of 2 cells with the learned potential PET-MAD, 64 runs (164 atoms): 2,551 to 5,134 s each on 4 vCPUs (AMD EPYC, Intel Xeon).", "r²SCAN relaxation, 128 runs (164 atoms): 140 to 786 s each on 16 vCPUs (AMD EPYC, Intel Xeon).", "HSE06 single point, 4 runs (164 atoms): 558 to 772 s each on 16 vCPUs (AMD EPYC)."]}